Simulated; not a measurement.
{"formula": "Ca7SBr12", "space_group": "R-3", "property": "refractive index and optical absorption", "method": {"name": "r²SCAN+rVV10 by independent particles, moved to HSE06's gap, without excitons, local fields, phonons or spin–orbit coupling", "program": "dft", "known_error": "In our tests on 54 crystals with direct gaps over 1.2 eV, it missed the refractive index measured below the gap by 3% on average, while Abbe numbers were about a quarter too high, and absorption near the edge was often only half the measured."}, "notes": ["Coordinates of k are in the reciprocal axes of the conventional cell.", "The remaining notes are on the crystal's structure and ground state.", "The gap of a halide in r²SCAN+rVV10 is typically 25 to 35% too narrow, by our tests."], "caution": "Some of these results are doubtful; see the notes after them.", "values": {"refractive_index_at_long_wavelengths": 1.78, "electronic_permittivity": 3.16, "refractive_index_at_589_nm": 1.81, "refractive_index_at_589_nm_by_polarisation": {"across c": 1.81, "along c": 1.82}, "birefringence_at_long_wavelengths": 0.006, "birefringence_at_589_nm": 0.006, "abbe_number": 34, "onset_of_direct_absorption_at_1_per_μm_eV": 5.68, "onset_above_band_gap_eV": 0.21, "onset_of_direct_absorption_at_10_per_μm_eV": 5.97, "direct_absorption_at_589_nm_per_μm": 0, "efficiency_of_an_ideal_solar_cell_0.5_μm_thick_by_direct_absorption_percent": 0.0}, "structure": {"cell": {"a": 14.726, "c": 10.184}, "sites": [["Ca", "3a", 0, 0, 0], ["Ca", "18f", 0.0454, 0.179, 0.3355], ["S", "3b", 0, 0, 0.5], ["Br", "18f", 0.0267, 0.5867, 0.1608], ["Br", "18f", 0.046, 0.1742, 0.8296]], "relaxed_in": "r²SCAN+rVV10", "starting_structure": "a calculated one from the Alexandria database"}, "ground_state": {"method": "r²SCAN+rVV10", "program": "dft", "energy_above_hull_meV_per_atom": 24, "magnetic_order": "none"}, "notes_on_the_results": {"notes": ["Every transition is moved up by 0.84 eV, which makes the least direct gap 5.61 eV, as in HSE06. The band gap in HSE06 is 5.48 eV, and without phonons nothing is absorbed between the two.", "The transition across r²SCAN+rVV10's least direct gap, at the zone-boundary point k = (0.5, 0.5, 0), is forbidden or nearly so: its Kane energy 2|p|²/m is under 0.01 eV. The first transition at that point whose mean Kane energy is 1 eV or more lies 0.83 eV higher.", "The polarisations' onsets lie close together: their spread, from where one reaches 1 per μm to where all do, is 0.05 eV.", "Up to 13 eV, the mean ε₂, smoothed by 0.1 eV, has peaks of 4.6 at 7.5 eV and 5.0 at 8.9 eV.", "Spin–orbit coupling, which is left out, narrows the least direct gap by 0.06 eV, and may move the onsets by as much.", "The onsets share the error of HSE06's gap. In our tests on crystals other than halides to which it gave 4 to 6 eV, HSE06 missed 14 measured band gaps by 0.4 eV on average, nearly always too narrow, and 28 edges of absorption by as much, either way."]}, "run_times": {"this_property": ["HSE06 single point (20 atoms, 2×2×2 k-mesh): 10 s on 16 vCPUs (AMD EPYC).", "r²SCAN+rVV10 single point with independent-particle optics (20 atoms, 3×3×3 k-mesh, 226 bands, k·p interpolation between the k-points): 2.2 min on 4 vCPUs (Intel Xeon).", "r²SCAN+rVV10 single point with independent-particle optics (20 atoms, 3×3×3 k-mesh, 1 k-point for the optics, 95 empty bands): 58 s on 4 vCPUs (Intel Xeon).", "Together these used 15 vCPU-minutes."]}}